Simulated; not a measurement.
{"formula": "Sr2InReN4", "space_group": "P-1", "property": "spin–orbit splittings at the band edges", "method": {"name": "r²SCAN with spin–orbit coupling", "program": "dft", "known_error": "In our tests on 11 semiconductors with no atom heavier than tellurium, r²SCAN's split-off energies were typically 5% under the measured ones (in Carrier and Wei, arXiv:cond-mat/0403409), while its gaps are usually too narrow, and its spin splittings have had only one test against measurement (Sakano et al., arXiv:1205.3005)."}, "notes": ["The bands, and so the gap, were made self-consistent with spin–orbit coupling, with no atom moved.", "The crystal has an inversion, which with time reversal keeps every level twofold, so no band's spins are split.", "Coordinates of k are in the reciprocal axes of the conventional cell.", "The remaining notes are on the crystal's structure and ground state.", "The gap in r²SCAN is typically 20 to 30% too narrow, by our tests."], "values": {"r²SCAN_gap_without_the_coupling_eV": 1.65, "r²SCAN_gap_with_the_coupling_eV": 1.63, "valence_top_at": "near k = (0.44, −0.46, 0.04)", "conduction_bottom_at": "zone-boundary point k = (0.5, 0, 0)", "valence_spin_splitting_meV": 0, "valence_spin_splitting_coefficient_α_eV_Å": 0, "conduction_spin_splitting_meV": 0, "conduction_spin_splitting_coefficient_α_eV_Å": 0}, "structure": {"cell": {"a": 5.744, "b": 6.172, "c": 8.278, "alpha": 87.12, "beta": 85.4, "gamma": 89.6}, "sites": [["Sr", "2i", 0.2055, 0.226, 0.0237], ["Sr", "2i", 0.2258, 0.2116, 0.5356], ["In", "2i", 0.2869, 0.6882, 0.225], ["Re", "2i", 0.2603, 0.7138, 0.705], ["N", "2i", 0.0801, 0.4791, 0.773], ["N", "2i", 0.1517, 0.9475, 0.8059], ["N", "2i", 0.2462, 0.7833, 0.4877], ["N", "2i", 0.4356, 0.3412, 0.2618]], "relaxed_in": "r²SCAN", "starting_structure": "a guess, made by putting other elements into another crystal's structure, and relaxing or resizing it with learned potentials"}, "ground_state": {"method": "r²SCAN", "program": "dft", "energy_above_hull_meV_per_atom": 0, "magnetic_order": "none"}, "notes_on_the_results": {"notes": ["Without the coupling, neither edge is a threefold level that lies clear of the other bands, so no split-off energy is given."]}, "run_times": {"this_property": ["r²SCAN+SOC single point with band energies (16 atoms, 36 k-points, with a search for the band edges over many further k-points): 22 s on 16 vCPUs (Intel Xeon)."]}}